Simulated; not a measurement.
{"title": "GeCl₂(g) → GeCl₂*, at the two atoms of one dimer (bare Si and bare Si) on otherwise H-covered Si(001)-2×1", "sort": "addition to dangling bonds", "process": "epitaxy on Si from the vapour, or its doping, pretreatment or contamination", "equation": "GeCl₂(g) → GeCl₂*", "surface": "H-covered Si(001)-2×1: rows of dimers, eight to a cell. Each dangling bond bears H, except at the reacting site. The site is the two atoms of one dimer (Si and Si), which are bare. What it costs to uncover a site isn't counted. In the equation, * marks a group on the surface.", "molecules": ["dichlorogermylene"], "series": [{"series": "addition to dangling bonds, as the reaction changes (crystal: Si; face: (001)-2×1; cover of the other sites: H; at the two atoms of one dimer (bare Si and bare Si))", "what_changes": "the reaction", "here": "GeCl₂(g) → GeCl₂*"}, {"series": "addition to dangling bonds, as the cover of the other sites changes (reaction: GeCl₂(g) → GeCl₂*; crystal: Si; face: (001)-2×1; at the two atoms of one dimer (bare Si and bare Si))", "what_changes": "the cover of the other sites", "here": "H"}, {"series": "addition to dangling bonds, as the crystal changes (reaction: GeCl₂(g) → GeCl₂*; face: (001)-2×1; cover of the other sites: H; site: the two atoms of one dimer)", "what_changes": "the crystal", "here": "Si, at the two atoms of one dimer (bare Si and bare Si)"}, {"series": "addition to dangling bonds, as the face changes (reaction: GeCl₂(g) → GeCl₂*; crystal: Si; cover of the other sites: H)", "what_changes": "the face", "here": "(001)-2×1, at the two atoms of one dimer (bare Si and bare Si)"}, {"series": "addition to dangling bonds, as the site's atoms change (reaction: GeCl₂(g) → GeCl₂*; crystal: Si; face: (001)-2×1; cover of the other sites: H; site: the two atoms of one dimer)", "what_changes": "the site's atoms", "here": "at the two atoms of one dimer (bare Si and bare Si)"}], "method": {"slab": "The slab has 7 atomic layers, and was built at the bulk's r²SCAN+rVV10 lattice constants. Its lowest two layers are held, as is the underside's ending of H. The top's reconstruction and cover were chosen, and weren't tested against others. For this record DFT relaxed all but the 64 held atoms of the slab's 158 (Si₁₁₂H₄₆), in a periodic cell of 15.37 by 15.37 Å at 90° (2.36 nm²) that is 27.5 Å high.", "dft": "Plane-wave PAW DFT in our DFT code, with a cutoff of 510 eV (around which the plane waves fade out), the single k-point (0.25, 0.25), Gaussian smearing of 0.02 eV and a dipole correction. Each gas is one molecule in a box, at the same cutoff. Structures were converged on r²SCAN+rVV10's own forces, to 0.03 eV/Å unless a doubt says otherwise, by our optimiser, in which a learned potential only chooses the next point. Each energy is then a single point with a search for lower electronic states, magnetic ones included. The values in HSE06-D3(BJ), rev-vdW-DF2 and RPBE are such single points on r²SCAN+rVV10's structures, and not those methods' own minima or saddles. RPBE has no dispersion term, so can put a state that dispersion binds, as it does a large adsorbed molecule, far too high.", "search": "Paths were searched with the potential PET-MAD (PET-MAD-S 1.6, learned from r²SCAN without spin), with D3(BJ) added. From 1 choice of reacting atoms it relaxed 95 poses with the bonds half made, tried to climb from 2 of them to saddles, and drove the bonds from 10 other starts, and found 11 paths, repeats included. 2 of the lowest paths were then tried in DFT. The record gives one that runs downhill from the gas if there is one, and otherwise the lowest, preferring those without side reactions. Each saddle has a negative curvature in DFT, and was followed down on both sides. A lower path, or another reaction altogether, may exist. Any barrier between the gas and the path's start wasn't searched for in DFT.", "clusters": "A value “on a cluster” is the slab's in HSE06-D3(BJ), plus the named method's less HSE06-D3(BJ)'s on H12Cl2GeSi9, which is cut from each structure around the reacting atoms, with H on its 12 cut bonds. A gas is its own cluster. Those runs are our DFT code's, all-electron and scalar-relativistic, with the functionals in x2c-TZVPPall with added diffuse functions, and with no counterpoise correction. Whatever the cluster leaves out, such as most of a molecule's binding by dispersion, stays the hybrid's. As a test of the cut, the change from r²SCAN+rVV10 to HSE06-D3(BJ) in the reaction energy differs by 0.02 eV between cluster and slab, or 1% of that value.", "zero_point_terms": "They are harmonic, from the vibrations of 9 atoms at and around the reacting bonds, with all the others held. Each is for r²SCAN+rVV10's own states, and needn't suit a method whose value is between others.", "warnings": "The optimiser's points go through the program's interface for dynamics, which can warn of a trajectory's energy whenever the search jumps to an unrelated structure. A real change of electronic state at a given structure shows against its single point, and is then listed as a doubt."}, "known_errors": ["This sort of step missed our check against measurements. Against the measured activation energy of acetylene's sticking on Si(001), with zero-point terms added and the lowest of our mechanisms, r²SCAN+rVV10 was 0.50 eV too low (311% of its size). On the same structures the error was 0.48 eV (302%) in HSE06-D3(BJ), 0.41 eV (255%) in rev-vdW-DF2, 0.01 eV (6%) in RPBE. An apparent activation energy of sticking is only a rough measure of the saddle's energy from the gas.", "In 94 random steps of this kind, a second search with two to four times the tries found a path more than 0.1 eV lower, or one with no barrier, in 6, where barriers averaged 1.0 eV. Six slower ones hadn't ended, and neither search can find a mechanism that wasn't among its routes.", "On our structures, mostly of non-metals, VASP's single points repeated 133 of r²SCAN+rVV10's barriers to 0.008 eV on average (1% of their mean size), and 159 reaction energies to 0.012 eV (1%). A finer k-mesh moved such values by under 0.01 eV on average (under 1%), and by 0.17 eV at most.", "Energies are electronic ones, extrapolated to no smearing, with no zero-point, thermal or entropy terms and no spin–orbit coupling. They hold for this slab and coverage, and the slab's size wasn't varied for this case."], "doubts": ["Some of these results are doubtful; see the notes after them."], "reacting_bonds": {"site_and_mechanism": "the Ge atom bridges the two sites", "bonds_to_form": ["Ge159–Si11", "Ge159–Si12"]}, "outcome": "One saddle was found on the path.", "values": [{"quantity": "barrier", "definition": "The energy of the saddle less that of the path's start.", "eV": null, "withheld_because": ["In the path's start a Cl of the gas has partly passed to the surface, so this rise includes its return."]}, {"quantity": "saddle's energy from the gas", "definition": "The energy of the saddle less that of the reactants apart. It's negative where the saddle lies below the gas's level.", "eV": {"r²SCAN+rVV10": -1.02, "HSE06-D3(BJ)": -1.04, "rev-vdW-DF2": -0.85, "RPBE": -0.25, "ωB97M-V on a cluster": -0.81}, "agreement": "The slab's 3 methods with dispersion agree on the sign, and span 0.19 eV, or 19% of r²SCAN+rVV10's value. RPBE, without dispersion, has the same sign as r²SCAN+rVV10.", "zero_point_term_to_add_eV": {"r²SCAN+rVV10": 0.02}}, {"quantity": "reverse barrier", "definition": "The energy of the saddle less that of the path's end.", "eV": {"r²SCAN+rVV10": 0.89, "HSE06-D3(BJ)": 0.92, "rev-vdW-DF2": 0.64, "RPBE": 0.69, "ωB97M-V on a cluster": 0.84}, "agreement": "The slab's 3 methods with dispersion span 0.28 eV, or 31% of r²SCAN+rVV10's value.", "zero_point_term_to_add_eV": {"r²SCAN+rVV10": -0.03}}, {"quantity": "adsorption energy, with a bond of the step's already formed", "definition": "The energy of the path's start less that of the reactants apart. In that state Si12–Ge159 formed already, so the step has begun. Only places near the reacting sites were searched. In that state Ge159–Cl160 is already 27% longer than in the gas, so the molecule is partly split, and a whole one may bind far less.", "eV": {"r²SCAN+rVV10": -2.32, "HSE06-D3(BJ)": -2.48, "rev-vdW-DF2": -2.09, "RPBE": -1.49, "ωB97M-V on a cluster": -2.38}, "agreement": "The slab's 3 methods with dispersion agree on the sign, and span 0.39 eV, or 17% of r²SCAN+rVV10's value. RPBE, without dispersion, has the same sign as r²SCAN+rVV10.", "zero_point_term_to_add_eV": {"r²SCAN+rVV10": 0.04}}, {"quantity": "reaction energy", "definition": "The energy of the path's end less that of the reactants apart. It's negative where the step releases energy. The product is the minimum in which this path ends, and may not be the lowest.", "eV": {"r²SCAN+rVV10": -1.91, "HSE06-D3(BJ)": -1.95, "rev-vdW-DF2": -1.49, "RPBE": -0.94, "ωB97M-V on a cluster": -1.65}, "agreement": "The slab's 3 methods with dispersion agree on the sign, and span 0.46 eV, or 24% of r²SCAN+rVV10's value. RPBE, without dispersion, has the same sign as r²SCAN+rVV10.", "zero_point_term_to_add_eV": {"r²SCAN+rVV10": 0.05}}], "rate_constants": {"about": "log₁₀ of rates in s⁻¹ over one saddle at one site, by harmonic transition-state theory. Each takes its method's energies, and r²SCAN+rVV10's quantum vibrations of the atoms that the zero-point terms cover, with those under 50 cm⁻¹ raised to that. The spread is that of the methods with dispersion. It isn't the whole error, since tunnelling, other paths, anharmonic motion and the other atoms' entropy are left out. None is given where a barrier is too low for the theory, or from a molecule that the method binds by under 3kT. They haven't been checked against measurements, and aren't rates of growth or etching.", "tables": [{"of": "From the gas over the saddle. It's for a free site and an ideal gas at 1 Torr, and holds while adsorbed molecules mostly desorb again. None is given where they would mostly fill the site.", "rates": [{"celsius": 1000, "log10_per_second": {"r²SCAN+rVV10": null, "HSE06-D3(BJ)": null, "rev-vdW-DF2": 4.3, "RPBE": 1.9, "ωB97M-V on a cluster": 4.1}}]}, {"of": "Backwards from the path's end over the saddle.", "rates": [{"celsius": 400, "log10_per_second": {"r²SCAN+rVV10": 6.3, "HSE06-D3(BJ)": 6.1, "rev-vdW-DF2": 8.2, "RPBE": 7.8, "ωB97M-V on a cluster": 6.6}, "spread_in_decades": 2.1}, {"celsius": 600, "log10_per_second": {"r²SCAN+rVV10": 7.8, "HSE06-D3(BJ)": 7.6, "rev-vdW-DF2": 9.2, "RPBE": 8.9, "ωB97M-V on a cluster": 8.1}, "spread_in_decades": 1.6}, {"celsius": 800, "log10_per_second": {"r²SCAN+rVV10": 8.8, "HSE06-D3(BJ)": 8.6, "rev-vdW-DF2": 9.9, "RPBE": 9.7, "ωB97M-V on a cluster": 9.0}, "spread_in_decades": 1.3}, {"celsius": 1000, "log10_per_second": {"r²SCAN+rVV10": 9.4, "HSE06-D3(BJ)": 9.3, "rev-vdW-DF2": 10.4, "RPBE": 10.2, "ωB97M-V on a cluster": 9.6}, "spread_in_decades": 1.1}]}]}, "notes": ["In the potential, 3 of the 11 paths that were found reached the product with no saddle.", "HSE06-D3(BJ)'s values, and those on a cluster that build on them, are less sure, since the program warned of the surface before the step (dispersion reference change)."], "states": {"about": "All of these are r²SCAN+rVV10's, unless a key names another method. An atom's number is its place in the cell, and a bonded neighbour is any atom within about 1.3 times the sum of the covalent radii, which at a saddle can be a mere contact. Energies count from the surface before the step, with any arriving gas far away. An imaginary wavenumber is from DFT's curvature along a direction that the optimiser's model gave, so its size is a lower limit. Bader's charges are left out where their basins were doubtful, and on a slab with covalent bonds between like atoms, where their signs can mislead. Löwdin's are on another scale, and are too positive by the electrons that their orbitals miss, as their mean shows. A slab's gap and edges are those of the whole thin slab at its k-points, surface states and underside included, so they aren't the material's own. Those points omit Γ, so they can overstate even the slab's gap, and serve only to compare states. Where a molecule has no bound empty level, its LUMO is a state of its box. The dipole is the whole cell's, and is positive where its positive end is on top.", "in_order": [{"state": "the surface before the step", "is": "a minimum", "bonded_neighbours_Å": {"Si11": "Si12 2.30, Si23 2.38, Si27 2.38", "Si12": "Si11 2.30, Si28 2.33, Si24 2.33"}, "loewdin_charges_e": {"Si11": -0.14, "Si12": 0.22, "mean of all atoms": 0.04}, "gap_eV": {"r²SCAN+rVV10": 1.17, "HSE06-D3(BJ)": 1.56}, "band_edges_from_the_vacuum_eV": {"r²SCAN+rVV10": {"highest_filled": -5.15, "lowest_empty": -3.97}, "HSE06-D3(BJ)": {"highest_filled": -5.33, "lowest_empty": -3.77}}, "dipole_e_Å": 0.14}, {"state": "the arriving gas", "is": "a molecule of GeCl₂", "bonded_neighbours_Å": {"Ge159": "Cl160 2.18, Cl161 2.18"}, "loewdin_charges_e": {"Ge159": 0.61, "mean of all atoms": 0.05}, "homo_lumo_gap_eV": {"r²SCAN+rVV10": 3.62, "HSE06-D3(BJ)": 4.37}}, {"state": "the adsorbed complex", "is": "a minimum off the path, the lowest that was found with the gas whole, which may lie at another site", "energy_eV": -1.38, "lengths_Å": {"Ge159–Si12": 2.58, "Cl161–Si12": 3.44}}, {"state": "the path's start", "is": "a minimum", "energy_eV": -2.32, "lengths_Å": {"Ge159–Si11": 3.42, "Ge159–Si12": 2.52}, "bonded_neighbours_Å": {"Si11": "Cl160 2.16, Si23 2.34, Si27 2.35, Si12 2.39", "Si12": "Si24 2.35, Si28 2.36, Si11 2.39, Ge159 2.52", "Ge159": "Cl161 2.21, Cl160 2.78, Si12 2.52"}, "loewdin_charges_e": {"Si11": 0.35, "Si12": -0.04, "Ge159": 0.35, "mean of all atoms": 0.04}, "gap_eV": {"r²SCAN+rVV10": 1.89, "HSE06-D3(BJ)": 2.34}, "dipole_e_Å": -0.02, "other_bonds_since_the_reactants": "Si11–Cl160 formed"}, {"state": "the saddle", "is": "a saddle", "energy_eV": -1.02, "lengths_Å": {"Ge159–Si11": 2.8, "Ge159–Si12": 2.46}, "imaginary_wavenumber_per_cm": 104, "bonded_neighbours_Å": {"Si11": "Si23 2.33, Si27 2.33, Si12 2.42, Ge159 2.80", "Si12": "Si24 2.36, Si28 2.36, Si11 2.42, Ge159 2.46", "Ge159": "Cl161 2.21, Cl160 2.29, Si12 2.46, Si11 2.80"}, "loewdin_charges_e": {"Si11": 0.27, "Si12": 0.01, "Ge159": 0.34, "mean of all atoms": 0.04}, "gap_eV": {"r²SCAN+rVV10": 0.97, "HSE06-D3(BJ)": 1.4}, "dipole_e_Å": -0.51}, {"state": "the path's end", "is": "a minimum", "energy_eV": -1.91, "lengths_Å": {"Ge159–Si11": 2.39, "Ge159–Si12": 2.39}, "bonded_neighbours_Å": {"Si11": "Si23 2.34, Si27 2.34, Si12 2.45, Ge159 2.39", "Si12": "Si24 2.34, Si28 2.34, Si11 2.45, Ge159 2.39", "Ge159": "Cl161 2.17, Cl160 2.17, Si12 2.39, Si11 2.39"}, "loewdin_charges_e": {"Si11": 0.01, "Si12": 0.01, "Ge159": 0.55, "mean of all atoms": 0.04}, "gap_eV": {"r²SCAN+rVV10": 1.98, "HSE06-D3(BJ)": 2.44}, "dipole_e_Å": -0.2}]}, "structures": {"about": "Positions in Å of the reacting groups and the atoms that hold them, with the vacuum along +z. The slab is periodic in its plane, so two bonded atoms may be printed a cell apart. The minima and saddles are r²SCAN+rVV10's.", "the path's start": "Si11 8.49 7.68 14.85; Si12 10.87 7.68 15.02; Si23 7.79 5.74 13.74; Si24 11.42 5.77 13.76; Si27 7.79 9.64 13.77; Si28 11.44 9.62 13.81; Ge159 10.63 7.27 17.49; Cl160 7.93 7.61 16.94; Cl161 10.86 9.36 18.16", "the saddle": "Si11 8.58 7.66 14.70; Si12 10.97 7.69 15.05; Si23 7.76 5.71 13.74; Si24 11.44 5.78 13.76; Si27 7.76 9.65 13.78; Si28 11.47 9.63 13.80; Ge159 9.83 6.99 17.11; Cl160 8.86 9.03 17.46; Cl161 11.15 6.80 18.87", "the path's end": "Si11 8.38 7.69 14.87; Si12 10.83 7.69 14.87; Si23 7.78 5.71 13.77; Si24 11.44 5.71 13.77; Si27 7.78 9.66 13.77; Si28 11.44 9.66 13.77; Ge159 9.61 7.69 16.92; Cl160 9.61 9.46 18.18; Cl161 9.61 5.95 18.21"}, "notes_on_the_results": {"doubts": ["Another proposed path, which might be lower, came to nothing in DFT. It reacted in another way first.", "One of the potential's lowest adsorbed complexes reacted as DFT relaxed it, by this step or another, so there may be a way with no barrier, or a deeper well before the saddle."]}, "run_times": ["relaxations with the learned potential PET-MAD and D3(BJ) (158 atoms): 36 s on 8 vCPUs (Intel Xeon).", "search for the step's paths with the learned potential PET-MAD and D3(BJ) (161 atoms): 965 s on 16 vCPUs (AMD EPYC).", "r²SCAN+rVV10 relaxation in our DFT code, with the learned potential PET-MAD choosing the steps, 3 runs (158 to 161 atoms): 67 to 222 s each on 16 vCPUs (AMD EPYC, Intel Xeon).", "r²SCAN+rVV10 single point in our DFT code, with a search for lower electronic states, 6 runs (158 to 161 atoms): 161 to 217 s each on 16 vCPUs (AMD EPYC, Intel Xeon).", "r²SCAN+rVV10 relaxation of a molecule in our DFT code, with the learned potential PET-MAD choosing the steps (3 atoms): 22 s on 8 vCPUs (Intel Xeon).", "r²SCAN+rVV10 single point of a molecule in our DFT code, with a search for lower electronic states (3 atoms): 21 s on 8 vCPUs (AMD EPYC).", "r²SCAN+rVV10 search for saddles and their ends in our DFT code, with the learned potential PET-MAD choosing the steps, 3 runs (161 atoms): 780 to 1,467 s each on 16 vCPUs (AMD EPYC).", "rev-vdW-DF2 single point of a molecule in our DFT code, with a search for lower electronic states (3 atoms): 19 s on 8 vCPUs (AMD EPYC).", "RPBE single point of a molecule in our DFT code, with a search for lower electronic states (3 atoms): 12 s on 8 vCPUs (AMD EPYC).", "HSE06-D3(BJ) single point of a molecule in our DFT code, with a search for lower electronic states (3 atoms): 21 s on 8 vCPUs (AMD EPYC).", "rev-vdW-DF2 single point in our DFT code, with a search for lower electronic states (158 atoms): 67 s on 16 vCPUs (AMD EPYC).", "RPBE single point in our DFT code, with a search for lower electronic states (158 atoms): 57 s on 16 vCPUs (AMD EPYC).", "HSE06-D3(BJ) single point in our DFT code, with a search for lower electronic states (158 atoms): 22 s on one H200.", "rev-vdW-DF2 single points on 3 structures in our DFT code, with a search for lower electronic states (161 atoms): 365 s on 16 vCPUs (Intel Xeon 6975P-C).", "RPBE single points on 3 structures in our DFT code, with a search for lower electronic states (161 atoms): 269 s on 16 vCPUs (Intel Xeon).", "HSE06-D3(BJ) single points on 3 structures in our DFT code, with a search for lower electronic states (161 atoms): 2,910 s on 16 vCPUs (AMD EPYC).", "r²SCAN+rVV10 force constants by finite differences in our DFT code, 4 runs (158 to 161 atoms): 352 to 2,371 s each on 16 vCPUs (AMD EPYC, Intel Xeon).", "r²SCAN+rVV10 force constants by finite differences in our DFT code (3 atoms): 50 s on 8 vCPUs (AMD EPYC).", "single points of a molecule or a capped cluster in HSE06-D3(BJ), ωB97M-V, r²SCAN+rVV10, in a triple-zeta basis, in our DFT code, 5 runs (3 to 24 atoms): 7 to 57 s each on 8 vCPUs (AMD EPYC)."]}